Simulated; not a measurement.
{"formula": "La2Ru2In", "space_group": "Immm", "property": "plasma frequency and Fermi velocity", "method": {"name": "r²SCAN", "program": "The DFT code and BoltzTraP2 26.3.1", "known_error": "In our tests on 28 metals, its plasma frequencies missed the measured ones by 13% in the median and were mostly too high, most of all in the magnets Fe and FeSn, at 1.7 and 2.6 times the measured."}, "notes": ["BoltzTraP2 interpolated the bands from 724 irreducible k-points. The sums over the Fermi surface are at 300 K, without spin–orbit coupling. The plasma frequency is Drude's, unscreened. All electrons are taken to have one mean free path λ, which isn't calculated. Correlations that make electrons heavier are left out."], "structure": {"cell": {"a": 4.51, "b": 5.918, "c": 8.873}, "sites": [["La", "4i", 0, 0, 0.2915], ["Ru", "4g", 0, 0.291, 0], ["In", "2b", 0, 0.5, 0.5]], "relaxed_in": "r²SCAN", "starting_structure": "a calculated one from the Alexandria database"}, "values": {"plasma_frequency_eV": 3.61, "rms_fermi_velocity_1e5_m_per_s": 3.8, "resistivity_times_mean_free_path_1e-16_ohm_m2": 16.1, "lowest_plasma_frequency_eV": 3.07, "highest_plasma_frequency_eV": 4.15, "resistivity_times_mean_free_path_along_best_axis_1e-16_ohm_m2": 13.5, "resistivity_times_mean_free_path_along_worst_axis_1e-16_ohm_m2": 18.9}, "ground_state": {"method": "r²SCAN", "program": "dft", "energy_above_hull_meV_per_atom": 73, "magnetic_order": "none"}, "notes_on_the_results": {"notes": ["The plasma frequency is 4.15 eV along b, 3.51 along a and 3.07 along c, with a root mean square of 3.61. On their own k-mesh, these sums have 0.82 states per eV and atom at the Fermi level.", "The resistivity times λ is 13.5 × 10⁻¹⁶ Ω m² along b, 17.0 along a and 18.9 along c, with a harmonic mean of 16.1."]}, "run_times": {"this_property": ["r²SCAN single point with band energies, 2 runs (5 atoms, 576 k-points): 25 s (bands at 110 k-points) and 29 s (bands at 283 k-points) on 4 vCPUs (Intel Xeon).", "r²SCAN single point with band energies, 3 runs (5 atoms, 576 k-points): from 8 s to 12 s (both of those: bands at 320 k-points) on 16 vCPUs, summing to 32 s.", "BoltzTraP2, band interpolation and Boltzmann transport, 3 runs (5 atoms, 5 bands): from 4 s (110 irreducible k-points) to 7 s (724 irreducible k-points) on 4 vCPUs (Intel Xeon), summing to 17 s.", "Together these used 13 vCPU-minutes."]}}